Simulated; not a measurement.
{"formula": "NaBa4B3N6", "space_group": "Im-3m", "property": "Raman spectrum", "method": {"name": "harmonic modes at Γ, from force constants, Born charges and Raman tensors by perturbation theory in r²SCAN, with Placzek's formula for a powder's areas at 532 nm and 300 K, off resonance", "program": "The DFT code, with our own scripts for the modes, their symmetries and their areas", "known_error": "In our tests on 40 insulators, half of 110 measured Raman lines were met within 1.4%, and nine in ten within 7%; the line of largest area was the one that is measured strongest in 8 of 10 crystals (whose spectra we took from memory), and no efficiency was set against a measured one."}, "notes": ["Strongest means of largest area. Widths aren't calculated, and a narrow line may stand taller.", "Only a few kinds of bond are examined in naming a mode's motion, so it may also stretch others.", "The remaining notes are on the crystal's structure and ground state.", "The gap in r²SCAN is typically 20 to 30% too narrow, by our tests."], "caution": "Some of these results are doubtful; see the notes after them.", "structure": {"cell": {"a": 7.913}, "sites": [["Na", "2a", 0, 0, 0], ["Ba", "8c", 0.25, 0.25, 0.25], ["B", "6b", 0, 0.5, 0.5], ["N", "12e", 0.3297, 0, 0]], "relaxed_in": "r²SCAN", "starting_structure": "a measured one from the Crystallography Open Database"}, "values": {"lines_allowed_by_symmetry": 3, "strongest_line_cm-1": 1039, "strongest_line_percent_of_area": 61, "strongest_line_efficiency_1e-9_per_cm_per_sr": 140, "total_efficiency_1e-9_per_cm_per_sr": 230, "lines": [{"frequency_cm-1": 318, "symmetry": "T2g", "area_percent_of_strongest": 59, "kinetic_energy_and_motion": "N 100%; turns BN₂ groups"}, {"frequency_cm-1": 1033, "symmetry": "Eg", "area_percent_of_strongest": 4, "kinetic_energy_and_motion": "N 100%; stretches B–N symmetrically"}, {"frequency_cm-1": 1039, "symmetry": "A1g", "area_percent_of_strongest": 100, "kinetic_energy_and_motion": "N 100%; stretches B–N symmetrically"}], "optical_modes_by_where_symmetry_allows_them": {"Raman": "A1g + Eg + T2g", "infrared": "6T1u", "neither Raman nor infrared": "A2u + Eu + T1g + 3T2u"}, "mean_electronic_permittivity": 4.04}, "ground_state": {"method": "r²SCAN", "program": "dft", "energy_above_hull_meV_per_atom": 0, "magnetic_order": "none"}, "notes_on_the_results": {"notes": ["In the vibration at 1039 cm⁻¹, with the largest move of an atom taken as 0.1 Å, the first-order changes of length include +0.10 Å for B–N (1.35 Å long), −0.10 Å for Na–N (2.61 Å long) and −0.02 Å for Ba–N (2.87 Å long).", "With a least direct gap of only 2.98 eV in r²SCAN, the Raman strengths are rough, and in our test a gap of 1.2 eV gave ZnO the wrong strongest line. They grow fast as a gap narrows, so any error in the gap shows in them, and a laser of 2.33 eV that is near the real gap, or above it, gives other strengths, by resonance.", "A separate calculation of its harmonic spectrum, by frozen waves, found no imaginary mode at its own wavevectors."]}, "run_times": {"this_property": ["r²SCAN DFPT Γ-point phonons, permittivity and Born charges with their ground state (14 atoms, 4×4×4 k-mesh, further k-points of its own for the field's response): 14 s on 16 vCPUs (AMD EPYC).", "r²SCAN DFPT Raman tensors and χ⁽²⁾ with their ground state (14 atoms, 4×4×4 k-mesh, further k-points of its own for the field's response): 25 s on 16 vCPUs (Intel Xeon).", "Together these used 10 vCPU-minutes."]}}